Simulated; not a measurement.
{"material": "amorphous SiO₂/largely crystalline HfO₂ with an oxide layer of Sr, at 10.9×10¹⁴ cations/cm²", "family": "thinner and thicker dipole layers between amorphous silica and largely crystalline hafnia", "design": {"dopant": "Sr", "codopant": null, "share": 50, "cations": 12}, "added_cations_1e14_per_cm2": {"Sr": 10.88}, "method": "Learned potentials made this structure. NEP89 quenched the two films, and PET-MAD relaxed them, and then, with every mass set to 25 u, melted the middle of the stack at 5000 K, held it at 3200 K for 4.5 ps, cooled it to 1400 K in 9 ps and then to 100 K, and relaxed it. r²SCAN at 500 eV (PAW, Γ point, dipole correction) then relaxed it for up to 12 steps, towards 0.12 eV/Å. Atoms tagged 0 stayed where the potentials put them, and those tagged 2 moved as one body. The undoped stacks' and crystalline oxides' values were calculated beforehand in the DFT code, with the same PAW files. A threshold shift is the vacuum step of a blank, which is the same stack with a layer of HfO₂, less this stack's. The blank's layer has as many cations as this one. What HSE06 adds to the blank is taken from a blank with eight. No cell was tested for whether bonds still join the silica to the hafnia.", "check_against_measurements": "At this dose the method failed its check. With La, Al and Y, mean shifts from the blank were 0.37 V off, where predicting no shift gives 0.29, though the three came out in the measured order. From the stack with no layer, which wasn't the check's zero, they were 0.20 V off. The measured values were interpolated or scaled from other doses, and the other elements and quantities are unchecked at this one. Measured with Sr alone, in other stacks: the most negative of five caps of unknown dose (Kirsch et al., Applied Physics Letters, 2008), whose shifts were 0.25 to 0.6 V in size (Sivasubramani et al., VLSI Symposium 2007).", "limits": "There is no silicon channel, gate metal or fixed charge, and the layer was put at the interface by hand. The potentials have no explicit long-range electrostatics. PET-MAD's energies favour large dipoles more than r²SCAN's do, so it probably exaggerates differences between layers. The slab's free faces can set its gap. The melt's height is fixed by an assumed volume for each oxide, which the added thickness mostly repeats.", "note": "This is one small glass. Its step scatters from glass to glass by 0.6 to 1.2 V, depending on the layer, so only the mean of many is a prediction. A state's shares are as the DFT code divides it among the atoms, and another division would give other shares.", "zero_of_the_shifts": "The blank only adds HfO₂ to HfO₂, which should shift nothing, yet its vacuum step lies 0.41 ± 0.05 V from that of the stack with no layer, for an unknown cause. So the zero of these shifts is unsure by about that much, and those from the blank were mostly more negative than the measured ones.", "threshold_shift_of_all_cells_V": {"mean": -1.608, "standard_error": 0.092, "cells": 128, "mean_from_the_stack_with_no_layer": -1.198}, "r2SCAN": {"vacuum_step_hafnia_less_silica_eV": 0.359, "slab_gap_eV": 2.616, "highest_filled_state_shares": {"O": 0.95, "Si": 0.0, "Hf": 0.04, "Sr": 0.0}, "lowest_empty_state_shares": {"O": 0.46, "Si": 0.02, "Hf": 0.01, "Sr": 0.5}, "threshold_shift_V": -2.306, "largest_force_left_eV_per_angstrom": 0.153, "dopants": {"Sr": {"effective_coordination_number": 5.2, "oxygen_bond_angstrom": 2.507, "share_of_its_oxygens_on_Si": 0.47, "share_of_its_oxygens_on_Hf": 0.55}}, "Si_O_Si_bridges": 43, "oxygens_on_one_Si": 11, "O_O_bonds": 0}, "structure_from_the_learned_potentials": {"cell_angstrom": [10.5, 10.5, 30.0], "elements": "O O O O O Si O Si O O O O Si O Si O Si O Si O O O O Si O Si Si Si O Si O O O Si O Si Si O Si Si O O Si O O Si O Si O O O O O O O Si Si O O O O Si O O O O O O Si O O Si O O O O Hf O Hf Hf Hf Hf O O O O O O O Hf O O O O O O Hf O Hf Hf O O O O O O Hf O O O O Hf O Hf O O O Hf O Hf O O O O Hf O O O O O Hf Hf Hf O O Hf Hf O O Hf O Hf Hf Hf O O Sr Sr Sr Sr Sr Sr O Sr O O Sr O Sr O Sr O O Sr O Sr O O", "tags": "111010001010100110011111111010010001111111010010001100111010000001000010112111222221212221211121221211112122112121212222221122122212111112112112111111111111111111111111", "positions_angstrom": [[4.272, 1.812, 10.171], [2.314, 7.737, 9.729], [6.184, 5.589, 11.424], [7.817, 4.798, 7.819], [0.228, 4.236, 12.019], [1.522, 1.25, 6.068], [5.402, 3.393, 7.562], [4.64, 0.647, 6.199], [7.013, 1.698, 14.189], [2.52, 8.545, 5.248], [4.071, 4.531, 9.607], [1.077, 5.396, 6.549], [4.511, 0.461, 9.298], [9.558, 6.74, 7.78], [8.636, 4.002, 6.663], [9.603, 0.946, 9.257], [2.222, 7.273, 11.287], [3.071, 0.876, 5.954], [10.462, 2.067, 8.422], [3.934, 1.555, 12.875], [2.63, 8.365, 12.372], [7.486, 6.836, 9.329], [4.518, 3.898, 11.918], [9.971, 5.632, 11.567], [5.78, 10.035, 15.402], [6.772, 0.084, 14.232], [3.814, 2.468, 11.586], [1.106, 8.886, 5.966], [6.889, 8.232, 11.419], [4.436, 5.568, 5.567], [0.708, 10.421, 5.505], [0.571, 3.052, 9.564], [4.964, 9.688, 5.566], [10.241, 6.297, 6.361], [1.336, 2.779, 5.463], [6.602, 9.844, 11.363], [1.893, 7.52, 15.931], [7.904, 0.286, 11.155], [4.521, 5.395, 10.91], [9.49, 0.431, 10.817], [1.21, 0.548, 14.687], [9.42, 5.293, 10.057], [2.011, 4.146, 6.095], [10.304, 9.717, 11.423], [1.316, 8.785, 7.592], [4.153, 4.334, 8.047], [2.16, 2.618, 11.544], [5.995, 3.208, 6.038], [0.04, 7.7, 5.583], [4.352, 5.691, 7.188], [0.658, 6.771, 11.547], [5.959, 10.101, 12.826], [7.597, 3.036, 5.932], [9.241, 5.176, 5.693], [3.08, 10.17, 9.257], [0.64, 2.952, 11.149], [6.426, 6.967, 10.505], [9.753, 3.099, 7.404], [4.865, 6.93, 10.108], [5.626, 4.54, 5.173], [3.855, 8.33, 7.487], [4.02, 8.399, 5.857], [4.667, 7.1, 5.121], [5.421, 1.825, 5.434], [1.115, 1.322, 7.613], [5.59, 10.09, 10.134], [2.792, 3.655, 7.448], [5.012, 0.698, 7.784], [2.661, 8.774, 8.509], [3.067, 4.83, 5.053], [3.166, 5.955, 11.702], [8.626, 5.834, 8.749], [3.338, 3.228, 16.416], [2.215, 3.224, 20.22], [2.276, 2.036, 24.946], [1.973, 8.342, 20.728], [3.968, 9.63, 20.816], [5.792, 8.449, 21.064], [7.526, 8.434, 24.519], [2.274, 5.847, 23.423], [0.526, 8.435, 24.521], [0.526, 3.183, 24.521], [7.526, 6.96, 23.131], [9.261, 0.363, 21.247], [0.525, 9.685, 22.936], [2.578, 0.599, 17.177], [0.526, 1.712, 23.131], [5.777, 7.288, 24.945], [0.526, 4.435, 22.938], [5.8, 6.993, 19.624], [9.274, 9.728, 24.892], [9.528, 8.38, 20.715], [2.379, 5.585, 21.296], [0.461, 10.185, 18.76], [9.275, 2.036, 24.944], [9.446, 3.191, 20.629], [4.026, 8.433, 24.522], [7.525, 1.711, 23.13], [5.83, 1.629, 19.691], [5.775, 5.847, 23.423], [7.231, 0.174, 19.121], [4.462, 3.042, 18.947], [5.699, 5.602, 21.264], [7.428, 5.559, 19.356], [2.275, 7.287, 24.947], [7.539, 8.095, 19.336], [5.774, 0.598, 23.42], [9.275, 7.286, 24.946], [5.797, 0.396, 21.338], [2.277, 0.329, 21.316], [4.023, 4.433, 22.94], [0.527, 9.784, 20.747], [7.525, 9.684, 22.935], [2.404, 6.804, 19.561], [4.024, 9.683, 22.938], [4.235, 0.374, 19.242], [2.273, 9.728, 24.895], [2.275, 0.598, 23.421], [0.526, 6.961, 23.132], [9.276, 0.599, 23.42], [5.775, 2.038, 24.945], [5.775, 4.479, 24.897], [5.796, 7.213, 17.556], [9.234, 5.594, 21.311], [7.525, 3.183, 24.521], [4.026, 1.711, 23.132], [9.467, 0.553, 16.554], [4.025, 6.96, 23.135], [7.523, 4.434, 22.938], [2.272, 4.478, 24.898], [7.568, 4.12, 20.755], [9.276, 5.848, 23.422], [7.583, 9.543, 20.784], [0.552, 8.492, 15.828], [4.059, 5.59, 19.247], [2.638, 2.373, 18.162], [4.082, 4.198, 20.759], [9.275, 4.477, 24.894], [0.782, 2.918, 17.841], [0.762, 10.336, 16.671], [5.776, 9.729, 24.894], [0.567, 4.271, 20.852], [9.105, 6.773, 19.544], [4.026, 3.183, 24.522], [7.267, 2.925, 19.074], [10.145, 1.748, 11.689], [7.892, 8.792, 17.055], [0.323, 5.157, 17.04], [1.921, 0.074, 12.381], [4.781, 7.76, 13.879], [5.274, 4.813, 17.192], [3.73, 1.101, 15.178], [1.58, 6.174, 15.074], [4.391, 9.195, 17.383], [8.186, 9.76, 14.24], [8.893, 6.016, 12.666], [9.482, 1.398, 14.378], [5.771, 3.052, 21.175], [9.282, 1.612, 18.826], [9.306, 6.888, 17.586], [3.034, 4.503, 14.174], [3.159, 8.401, 15.449], [0.551, 5.728, 19.401], [6.694, 4.174, 13.315], [5.169, 5.379, 14.584], [9.913, 8.163, 13.459], [2.086, 7.087, 17.507], [4.005, 8.118, 19.411]]}, "structure_after_r2SCAN": {"cell_angstrom": [10.5, 10.5, 30.0], "elements": "O O O O O Si O Si O O O O Si O Si O Si O Si O O O O Si O Si Si Si O Si O O O Si O Si Si O Si Si O O Si O O Si O Si O O O O O O O Si Si O O O O Si O O O O O O Si O O Si O O O O Hf O Hf Hf Hf Hf O O O O O O O Hf O O O O O O Hf O Hf Hf O O O O O O Hf O O O O Hf O Hf O O O Hf O Hf O O O O Hf O O O O O Hf Hf Hf O O Hf Hf O O Hf O Hf Hf Hf O O Sr Sr Sr Sr Sr Sr O Sr O O Sr O Sr O Sr O O Sr O Sr O O", "tags": "111010001010100110011111111010010001111111010010001100111010000001000010112111222221212221211121221211112122112121212222221122122212111112112112111111111111111111111111", "positions_angstrom": [[4.321, 1.84, 10.127], [2.26, 7.726, 9.677], [6.145, 5.532, 11.274], [7.817, 4.798, 7.819], [0.341, 4.306, 11.971], [1.522, 1.25, 6.068], [5.402, 3.393, 7.562], [4.64, 0.647, 6.199], [6.946, 2.168, 13.804], [2.52, 8.545, 5.248], [4.053, 4.499, 9.596], [1.077, 5.396, 6.549], [4.503, 0.466, 9.293], [9.558, 6.74, 7.78], [8.636, 4.002, 6.663], [9.687, 0.898, 9.24], [2.223, 7.339, 11.249], [3.071, 0.876, 5.954], [10.462, 2.067, 8.422], [3.992, 1.429, 12.76], [2.802, 8.387, 12.283], [7.464, 6.843, 9.299], [4.404, 3.914, 11.952], [10.021, 5.687, 11.575], [5.799, 10.699, 15.222], [6.783, 0.56, 13.988], [3.793, 2.433, 11.56], [1.106, 8.886, 5.966], [6.799, 8.202, 11.418], [4.436, 5.568, 5.567], [0.708, 10.421, 5.505], [0.561, 3.1, 9.524], [4.964, 9.688, 5.566], [10.241, 6.297, 6.361], [1.336, 2.779, 5.463], [6.641, 9.836, 11.253], [1.78, 8.467, 15.663], [8.004, 0.137, 10.994], [4.451, 5.378, 10.894], [9.583, 0.453, 10.822], [1.254, 1.72, 14.567], [9.42, 5.351, 10.077], [2.011, 4.146, 6.095], [10.46, 9.861, 11.563], [1.316, 8.785, 7.592], [4.153, 4.334, 8.047], [2.139, 2.48, 11.469], [5.995, 3.208, 6.038], [0.04, 7.7, 5.583], [4.352, 5.691, 7.188], [0.638, 6.89, 11.575], [6.062, 10.283, 12.683], [7.597, 3.036, 5.932], [9.241, 5.176, 5.693], [3.085, 10.168, 9.231], [0.664, 2.973, 11.112], [6.352, 6.959, 10.439], [9.753, 3.099, 7.404], [4.79, 6.93, 10.07], [5.626, 4.54, 5.173], [3.855, 8.33, 7.487], [4.02, 8.399, 5.857], [4.667, 7.1, 5.121], [5.421, 1.825, 5.434], [1.115, 1.322, 7.613], [5.615, 10.06, 10.043], [2.792, 3.655, 7.448], [5.012, 0.698, 7.784], [2.661, 8.774, 8.509], [3.067, 4.83, 5.053], [3.046, 5.93, 11.582], [8.626, 5.834, 8.749], [3.318, 4.173, 16.246], [2.208, 4.14, 19.86], [2.341, 2.937, 24.624], [2.019, 9.234, 20.408], [4.037, 10.516, 20.513], [5.869, 9.324, 20.738], [7.591, 9.334, 24.197], [2.34, 6.748, 23.102], [0.591, 9.335, 24.2], [0.591, 4.084, 24.2], [7.591, 7.861, 22.809], [9.317, 1.25, 20.922], [0.59, 10.586, 22.615], [2.756, 1.456, 16.854], [0.592, 2.613, 22.81], [5.842, 8.189, 24.624], [0.591, 5.336, 22.617], [5.848, 7.876, 19.3], [9.339, 10.628, 24.571], [9.612, 9.288, 20.268], [2.429, 6.473, 20.973], [0.608, 11.205, 18.492], [9.34, 2.937, 24.623], [9.477, 4.118, 20.293], [4.092, 9.334, 24.201], [7.59, 2.612, 22.809], [5.883, 2.5, 19.395], [5.84, 6.748, 23.102], [7.286, 1.046, 18.814], [4.498, 3.898, 18.686], [5.761, 6.482, 20.916], [7.473, 6.434, 18.997], [2.34, 8.188, 24.626], [7.581, 8.957, 18.995], [5.84, 1.499, 23.099], [9.341, 8.187, 24.625], [5.857, 1.273, 21.019], [2.362, 1.233, 20.989], [4.089, 5.334, 22.618], [0.602, 10.698, 20.452], [7.59, 10.585, 22.614], [2.449, 7.69, 19.271], [4.089, 10.584, 22.616], [4.301, 1.244, 18.923], [2.338, 10.629, 24.574], [2.34, 1.499, 23.1], [0.591, 7.862, 22.81], [9.341, 1.499, 23.098], [5.84, 2.938, 24.624], [5.84, 5.38, 24.576], [5.782, 8.044, 17.189], [9.288, 6.518, 20.959], [7.59, 4.084, 24.2], [4.091, 2.612, 22.811], [9.403, 1.431, 16.302], [4.09, 7.86, 22.813], [7.588, 5.335, 22.616], [2.338, 5.379, 24.577], [7.594, 5.03, 20.441], [9.341, 6.748, 23.101], [7.656, 10.412, 20.464], [0.577, 9.587, 15.495], [4.092, 6.462, 18.929], [2.684, 3.173, 17.935], [4.13, 5.084, 20.457], [9.34, 5.377, 24.573], [0.8, 3.526, 17.407], [0.802, 11.451, 16.429], [5.841, 10.63, 24.573], [0.589, 5.192, 20.566], [9.15, 7.646, 19.162], [4.091, 4.083, 24.201], [7.273, 3.833, 18.725], [10.016, 1.892, 11.594], [7.952, 9.779, 16.775], [0.404, 5.894, 16.816], [2.001, 0.058, 12.936], [4.951, 8.316, 13.941], [5.392, 5.602, 17.002], [3.978, 2.132, 14.993], [1.305, 7.13, 14.838], [4.299, 9.982, 17.076], [8.218, 10.291, 14.122], [8.931, 5.998, 12.701], [9.437, 2.086, 14.086], [5.834, 3.937, 20.873], [9.289, 2.489, 18.57], [9.362, 7.7, 17.184], [2.892, 5.348, 14.107], [3.073, 9.223, 15.033], [0.61, 6.609, 19.066], [6.738, 4.586, 13.307], [5.171, 5.937, 14.414], [9.773, 8.35, 13.498], [2.095, 8.06, 17.209], [4.06, 8.978, 19.136]]}, "run_times": ["melt and quench of 2 cells with the learned potential PET-MAD, 64 runs (168 atoms): 3,206 to 5,577 s each on 4 vCPUs (AMD EPYC, Intel Xeon).", "r²SCAN relaxation, 128 runs (168 atoms): 98 to 1,326 s each on 16 vCPUs (AMD EPYC, Intel Xeon).", "HSE06 single point, 4 runs (168 atoms): 426 to 1,154 s each on 16 vCPUs (AMD EPYC, Intel Xeon)."]}